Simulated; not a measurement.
{"formula": "AuZn2", "space_group": "Cmcm", "property": "orbital make-up of the electronic states", "method": {"name": "r²SCAN, with Löwdin's projections of the states", "program": "our DFT code", "known_error": "In our tests on 61 crystals, our DFT code and VASP agreed within 0.05 eV on a centre and 1 point on a share nine times in ten, but another choice of orbitals often changes a share by 10 to 60% of itself, and typically moves a centre by 0.1 eV, or by 0.3 for an early metal's d and 0.7 for a metal's p."}, "notes": ["Our DFT code projects the states on free atoms' orbitals, made orthogonal by Löwdin's method, and our own script averages over energy, so counts and shares are approximate.", "A shell's centre is the mean energy of the middle 80% of its filled states, over all its element's atoms, and its marks are the means around their 10% and 90% points. Its count includes its share of the bonds, so a formally empty shell has one too.", "In our tests against measurement (in arXiv:1505.05245 and arXiv:2007.11150), r²SCAN put the d states of Zn and Cd 1.6 to 3.2 eV too high.", "Energies are from the Fermi level, and states are counted down to −12 eV, or −17 for Zn 3d. A shell may have gaps between its marks, so its centre is a mean and needn't be a level. Weight in a distant band can pull a mark far out, and the centre too.", "Densities of states are of both spins, and are converged to about 5%, except beside narrow peaks and in dips. Those at the Fermi level are averaged over about 0.1 eV, so beside a steep edge they take in its tail.", "These states are calculated without spin–orbit coupling, which would split Au 5d."], "caution": "Some of these results are doubtful; see the notes after them.", "structure": {"cell": {"a": 8.238, "b": 4.925, "c": 4.481}, "sites": [["Au", "4c", 0, 0.2003, 0.25], ["Zn", "8g", 0.1701, 0.6791, 0.25]], "relaxed_in": "r²SCAN", "starting_structure": "a calculated one from the Open Quantum Materials Database"}, "values": {"filled_shells": {"Au 5d": {"electrons_per_atom": 9.8, "centre_eV": -5.21, "lower_mark_eV": -7.2, "upper_mark_eV": -3.8}, "Zn 3d": {"electrons_per_atom": 10.0, "centre_eV": -7.83, "lower_mark_eV": -8.4, "upper_mark_eV": -7.0}}, "states_at_the_fermi_level_per_eV_per_atom": 0.24, "mean_states_per_eV_per_atom_in_ranges_from_the_fermi_level": {"−1.5 to 0 eV": 0.28, "−0.3 to 0 eV": 0.26, "0 to 0.3 eV": 0.23, "0 to 1.5 eV": 0.19}, "shares_at_the_fermi_level_percent": {"Au 5d": 7, "Zn 3d": 2, "the rest": 91}, "states_at_the_fermi_level_per_eV_per_atom_of_its_element": {"Au 5d": 0.051, "Zn 3d": 0.005}}, "ground_state": {"method": "r²SCAN", "program": "our DFT code", "energy_above_hull_meV_per_atom": 4, "magnetic_order": "none"}, "notes_on_the_results": {"notes": ["Within 1.5 eV of the Fermi level the density of states, per eV and atom and averaged over about 0.1 eV, is highest (0.29) at −1.30 eV. Within 1.5 eV of the Fermi level it is lowest (0.16) at +0.95 eV.", "The rest of the states lies in shells that aren't named, such as most elements' outer s, or in no orbital, as between the atoms. At the Fermi level it is so large that the named shells are a poor description. Most metals' empty p shells aren't projected on, so their neighbours' counts and shares take in part of that weight."]}, "run_times": {"this_property": ["Our DFT code, r²SCAN single point with density of states (6 atoms, 648 k-points, 3,840-point k-mesh for the density of states): 14 s on 16 vCPUs (AMD EPYC)."]}}